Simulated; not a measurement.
{"formula": "Y2MgIrO6", "space_group": "P2_1/c", "property": "Mössbauer parameters", "of": {"nucleus": "193Ir"}, "method": {"name": "r²SCAN", "program": "dft", "known_error": "These runs use the DFT code's usual PAW data, as the ground state did."}, "notes": ["The hyperfine field rests on the calculated magnetic order, leaves out its orbital and dipolar parts, which can be as large, and isn't given as a value. It has hardly been tested at this nucleus, and may be several times off.", "Spin–orbit coupling is left out, which can move the gradients at and beside Ir. In our tests it moved some heavy elements' by next to nothing, and Bi's in Bi₂Se₃ by over half.", "The gradients are those of the magnetic state, whose order, uneven filling of the orbitals or slight distortion can give a site a gradient or an asymmetry that the structure's symmetry forbids.", "The gradient at Ir depends on how its open d shell is filled, which spin–orbit coupling, left out here, can change. In our tests on four salts of Fe with nearly degenerate d orbitals, the splittings were mostly 1.6 to 3 times too large.", "The remaining notes are on the crystal's structure and ground state.", "The magnetic orders were compared without spin–orbit coupling, which is strong on Ir, and can change which is lowest.", "r²SCAN can choose the wrong magnetic order, or give one to a crystal that really has none."], "caution": "The crystal's structure or ground state is in some doubt; see the notes after the results.", "values": {"sites": {"Ir": {"isomer_shift_mm_per_s": -1.02, "quadrupole_splitting_mm_per_s": -4.74, "Vzz_1e21_V_per_m2": -30.5, "asymmetry": 0.21, "Vzz_axis": "towards a neighbouring O", "contact_hyperfine_field_T": null}}}, "structure": {"cell": {"a": 5.299, "b": 5.675, "c": 9.278, "beta": 124.97}, "sites": [["Y", "4e", 0.2726, 0.0747, 0.7473], ["Mg", "2a", 0, 0, 0], ["Ir", "2d", 0.5, 0, 0.5], ["O", "4e", 0.1337, 0.0417, 0.2533], ["O", "4e", 0.2463, 0.6968, 0.0606], ["O", "4e", 0.3789, 0.1999, 0.0601]], "relaxed_in": "r²SCAN", "starting_structure": "a guess, made by putting other elements into another crystal's structure, and relaxing or resizing it with learned potentials"}, "ground_state": {"method": "r²SCAN", "program": "dft", "energy_above_hull_meV_per_atom": 31, "magnetic_order": "antiferromagnetic"}, "notes_on_the_results": {"notes": ["The parameters are for atoms at rest. Velocities are for the γ ray of 73 keV. The splitting has the sign of eQVzz, for the ground level's tabulated quadrupole moment Q of +751 mb (Stone, IAEA, INDC(NDS)-0833, 2021).", "At Ir the calculation gives a contact hyperfine field of size 32.8 T.", "By Löwdin's projections in the DFT code, Ir's d orbitals hold 7.04 electrons, and dxy + dx²−y² − (dxz + dyz)/2 − dz² is −0.53, with z along the axis of Vzz. These counts move charge from anions to cations, so they compare only between sites with like neighbours, and to about 0.03 electron. A positive imbalance makes Vzz more positive, but uneven p orbitals, which aren't counted, often outweigh it.", "The isomer shift is against Ir metal, from the density at the nucleus by a straight line that is fitted to the measured shifts of 7 sites. So few sites make the known error itself unsure, and five of them are complex ions, which we calculated in salts of our own choice.", "The remaining notes are on the crystal's structure and ground state.", "Without a U, the gap in r²SCAN of a compound with moments on an open d shell can be several times too narrow.", "We don't give the band gap with spin–orbit coupling, which is in doubt."]}, "run_times": {"this_property": ["r²SCAN single point with electric field gradients (40 atoms, 96 k-points, spin-polarised): 43 s on 16 vCPUs (Intel Xeon).", "r²SCAN single point (40 atoms, 96 k-points, spin-polarised): 69 s on 16 vCPUs (AMD EPYC).", "Together these used 30 vCPU-minutes."]}}